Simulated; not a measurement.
{"material": "amorphous Si₀.₉Al₀.₁O₀.₄₃N₁.₀₁ on GaN", "family": "amorphous insulators on GaN and silicon carbide", "design": {"channel": "GaN", "host": "Si", "guest": "Al", "share": 0.1, "nitrogen": 0.7}, "what": "one cell of amorphous Si₀.₉Al₀.₁O₀.₄₃N₁.₀₁", "formula": "Al5N53O22Si47", "method": "Quenched from the melt with the learned potential PET-MAD, which also gave the vibrations, and relaxed with its cell in r²SCAN (our DFT code). The gap with vibrations is from one snapshot, so its difference from the gap at rest is noisy. A gap is at Γ. It passes over one filled level for every 20 anions, and up to as many empty ones that are spread over fewer than ten atoms. The optical permittivity is from r²SCAN in VASP.", "check_against_measurements": {"summary": "Barriers for holes were compared with 18 photoemission values from three groups, mostly of simple oxides on GaN. A change of insulator within one group's values was 0.63 eV off, against 1.03 eV for predicting no change, but among the metal oxides alone it was hardly better than predicting no change. Barriers for electrons failed the same check (1.6 eV off, no better than no change), and oxynitrides, the interface's own dipole and the other properties are unchecked.", "properties": {"barrier for holes": {"bar": "missed, with an error in a change of 0.63 eV, where 0.5 was allowed and predicting no change gives 1.03", "least_change_taken_as_resolved": "0.65 eV"}}, "failed": {"barrier for electrons": "an error in a change of 1.63 eV, against a bar of 0.50 and 1.60 for predicting no change"}}, "known_limit": "Against 12 measured cases on GaN and SiC, ten of this method's conduction edges were within about 0.8 eV, as often high as low. MgO's was about 3 eV too low, and that of an oxide of Al and Ti 1.5 eV too high. So a change in the barrier for electrons between insulators was no better than predicting none.", "caveats": ["By our own rule, a cell is partly crystallised if its cations' strongest Bragg peak is over half a perfect crystal's. Glassy ones have 0.15 to 0.4 of it, and some lie between.", "The hybrid's gaps of these glasses can miss those of real films by about 2 eV either way. Silica's is 9.9 eV against a measured 8.9 (Afanas'ev and Stesmans, 2000), and MgO's barriers on GaN are 2.3 eV for holes and 0.1 for electrons, against a measured 1.2 and 2.8 (Supardan and colleagues, 2019)."], "quench_ps": 13.8, "partly_crystallised": false, "density_g_cm3": 2.68, "optical_permittivity_zz": 3.328, "gap_ev": {"r2scan": 3.641, "hse06": 4.537, "dielectric_dependent_pbe0": 5.734, "dielectric_dependent_pbe0_with_vibrations": 5.633}, "cations": {"Al": {"anions_around": 3.8, "median_bond_angstrom": 1.836}, "Si": {"anions_around": 3.979, "median_bond_angstrom": 1.719}}, "largest_force_left_ev_angstrom": 0.013, "structure_from_learned_potential": {"lattice_angstrom": [[11.658, 0.0, 0.0], [0.0, 11.658, 0.0], [0.0, 0.0, 11.658]], "sites_fractional": [["Si", 0.9249, 0.3133, 0.5438], ["Si", 0.1868, 0.2309, 0.8065], ["Si", 0.0438, 0.0983, 0.0998], ["N", 0.9241, 0.579, 0.2677], ["N", 0.9282, 0.2265, 0.4253], ["N", 0.7407, 0.9892, 0.1937], ["Al", 0.0316, 0.3264, 0.0907], ["N", 0.0545, 0.4448, 0.9931], ["N", 0.1523, 0.0245, 0.1662], ["N", 0.0386, 0.3808, 0.2436], ["Si", 0.3314, 0.3418, 0.6244], ["Si", 0.461, 0.3866, 0.4226], ["N", 0.933, 0.0172, 0.0426], ["N", 0.4398, 0.982, 0.7898], ["Si", 0.4319, 0.1842, 0.246], ["Si", 0.265, 0.5399, 0.4597], ["Si", 0.6962, 0.982, 0.637], ["O", 0.5631, 0.3304, 0.9286], ["Si", 0.3706, 0.6996, 0.6532], ["N", 0.5656, 0.4629, 0.4958], ["Si", 0.5781, 0.586, 0.5951], ["Si", 0.085, 0.9325, 0.5158], ["N", 0.3492, 0.0405, 0.5685], ["Si", 0.3774, 0.5611, 0.2459], ["N", 0.7781, 0.5497, 0.4341], ["N", 0.701, 0.5256, 0.6512], ["N", 0.7044, 0.1523, 0.0561], ["O", 0.2789, 0.6943, 0.7536], ["Si", 0.712, 0.4558, 0.5247], ["N", 0.6671, 0.7157, 0.0633], ["N", 0.8934, 0.4342, 0.786], ["Si", 0.0146, 0.7081, 0.6775], ["N", 0.3266, 0.6899, 0.2968], ["Si", 0.8907, 0.1147, 0.5247], ["N", 0.3056, 0.0571, 0.9978], ["Si", 0.3721, 0.6043, 0.9869], ["O", 0.1424, 0.5501, 0.386], ["N", 0.502, 0.7846, 0.1667], ["N", 0.0852, 0.8407, 0.0332], ["N", 0.3126, 0.6672, 0.5199], ["N", 0.9497, 0.99, 0.4736], ["Si", 0.1726, 0.7416, 0.0926], ["Si", 0.3109, 0.0025, 0.8613], ["O", 0.4026, 0.2985, 0.5117], ["O", 0.7564, 0.0792, 0.5541], ["Si", 0.5479, 0.8018, 0.028], ["Si", 0.0265, 0.4181, 0.8538], ["Si", 0.4442, 0.9593, 0.6457], ["N", 0.9228, 0.2054, 0.6411], ["Al", 0.1704, 0.5292, 0.0455], ["Al", 0.7215, 0.6969, 0.4314], ["Si", 0.8968, 0.266, 0.777], ["N", 0.701, 0.6155, 0.8563], ["N", 0.2055, 0.8915, 0.441], ["O", 0.8877, 0.6591, 0.7185], ["O", 0.1275, 0.475, 0.773], ["N", 0.7894, 0.8669, 0.6329], ["O", 0.1253, 0.1856, 0.3219], ["Si", 0.327, 0.9904, 0.4272], ["O", 0.5207, 0.0943, 0.1893], ["O", 0.6012, 0.6963, 0.5143], ["Si", 0.8261, 0.0922, 0.1189], ["Si", 0.7736, 0.6855, 0.9702], ["O", 0.0825, 0.6108, 0.6081], ["N", 0.784, 0.2308, 0.8503], ["N", 0.3161, 0.2246, 0.1632], ["Si", 0.8101, 0.5038, 0.3046], ["Si", 0.1179, 0.4805, 0.6345], ["N", 0.4402, 0.507, 0.9004], ["Si", 0.8005, 0.5488, 0.7561], ["Si", 0.8849, 0.8694, 0.5264], ["N", 0.5719, 0.9439, 0.0026], ["N", 0.2268, 0.6589, 0.9676], ["N", 0.5325, 0.5501, 0.2224], ["O", 0.6922, 0.7245, 0.284], ["Si", 0.624, 0.0397, 0.1125], ["N", 0.403, 0.8769, 0.3693], ["Si", 0.2178, 0.941, 0.0477], ["N", 0.5113, 0.3117, 0.2982], ["Si", 0.3046, 0.7747, 0.4212], ["Si", 0.5388, 0.6091, 0.8455], ["N", 0.2281, 0.2495, 0.6615], ["Si", 0.0013, 0.2459, 0.3018], ["Si", 0.0614, 0.5226, 0.2769], ["O", 0.7885, 0.3462, 0.5361], ["O", 0.425, 0.3584, 0.7282], ["Si", 0.566, 0.0028, 0.8641], ["N", 0.8468, 0.8103, 0.9286], ["Si", 0.2023, 0.755, 0.8525], ["Al", 0.7909, 0.8591, 0.7917], ["O", 0.1242, 0.0486, 0.5812], ["Si", 0.6004, 0.6796, 0.1878], ["N", 0.2182, 0.0848, 0.7857], ["Si", 0.942, 0.6593, 0.1472], ["O", 0.0744, 0.7506, 0.7955], ["N", 0.0939, 0.6265, 0.1574], ["N", 0.903, 0.7976, 0.1611], ["O", 0.5677, 0.9763, 0.5854], ["Si", 0.2251, 0.1302, 0.2428], ["O", 0.0204, 0.4097, 0.5619], ["N", 0.0431, 0.2737, 0.8251], ["Si", 0.9411, 0.8692, 0.0344], ["N", 0.3574, 0.4751, 0.3654], ["N", 0.939, 0.1854, 0.1754], ["O", 0.8713, 0.6068, 0.0367], ["N", 0.7337, 0.4149, 0.2295], ["Si", 0.6658, 0.2222, 0.9247], ["N", 0.0116, 0.816, 0.5775], ["N", 0.3231, 0.5343, 0.1121], ["N", 0.3012, 0.2867, 0.9077], ["Al", 0.7911, 0.8515, 0.2539], ["N", 0.3383, 0.1033, 0.3345], ["N", 0.1207, 0.2077, 0.0408], ["Si", 0.4344, 0.3603, 0.8702], ["O", 0.5626, 0.1379, 0.8813], ["Si", 0.5947, 0.4186, 0.2424], ["N", 0.2775, 0.8353, 0.1349], ["N", 0.4905, 0.6249, 0.702], ["Si", 0.2695, 0.1987, 0.0254], ["O", 0.4065, 0.8286, 0.6231], ["N", 0.2526, 0.8786, 0.9021], ["Si", 0.3799, 0.8134, 0.2349], ["Si", 0.236, 0.1034, 0.6411], ["N", 0.4735, 0.7102, 0.9387], ["O", 0.819, 0.8142, 0.4117], ["N", 0.6814, 0.9684, 0.7842], ["N", 0.2514, 0.4584, 0.5795]]}, "structure_after_r2scan": {"lattice_angstrom": [[11.475, -0.136, -0.195], [-0.136, 11.773, -0.075], [-0.195, -0.075, 11.699]], "sites_fractional": [["Si", 0.9218, 0.3119, 0.5408], ["Si", 0.188, 0.2297, 0.8035], ["Si", 0.0444, 0.1001, 0.0999], ["N", 0.9246, 0.5822, 0.2677], ["N", 0.9309, 0.2237, 0.4241], ["N", 0.742, 0.9885, 0.1948], ["Al", 0.0306, 0.3262, 0.0894], ["N", 0.0533, 0.4432, 0.9928], ["N", 0.1531, 0.0272, 0.1665], ["N", 0.0366, 0.383, 0.2426], ["Si", 0.3305, 0.3432, 0.6231], ["Si", 0.4555, 0.3863, 0.4205], ["N", 0.9306, 0.0157, 0.0437], ["N", 0.4367, 0.9792, 0.7914], ["Si", 0.4363, 0.1829, 0.2492], ["Si", 0.2644, 0.5388, 0.4593], ["Si", 0.6975, 0.9821, 0.6411], ["O", 0.5659, 0.329, 0.9308], ["Si", 0.3703, 0.7005, 0.6527], ["N", 0.5622, 0.4643, 0.4933], ["Si", 0.5769, 0.5845, 0.5946], ["Si", 0.0857, 0.9298, 0.512], ["N", 0.351, 0.0417, 0.5692], ["Si", 0.3766, 0.561, 0.2457], ["N", 0.7789, 0.5499, 0.4344], ["N", 0.7001, 0.5215, 0.6501], ["N", 0.7051, 0.1499, 0.0573], ["O", 0.2804, 0.6965, 0.7533], ["Si", 0.711, 0.4562, 0.5223], ["N", 0.6664, 0.714, 0.0619], ["N", 0.8934, 0.4323, 0.784], ["Si", 0.0137, 0.7081, 0.6745], ["N", 0.3304, 0.6899, 0.2962], ["Si", 0.8911, 0.1131, 0.5219], ["N", 0.3025, 0.0598, 0.9978], ["Si", 0.3712, 0.6024, 0.9844], ["O", 0.1396, 0.5539, 0.3871], ["N", 0.5048, 0.7821, 0.1665], ["N", 0.0849, 0.8422, 0.0355], ["N", 0.313, 0.6671, 0.5178], ["N", 0.9475, 0.9882, 0.4732], ["Si", 0.1738, 0.7443, 0.0925], ["Si", 0.3079, 0.0028, 0.8623], ["O", 0.3963, 0.3007, 0.5092], ["O", 0.7562, 0.0727, 0.5519], ["Si", 0.547, 0.8009, 0.0281], ["Si", 0.0298, 0.4171, 0.852], ["Si", 0.4425, 0.9593, 0.6481], ["N", 0.9178, 0.2075, 0.6382], ["Al", 0.1674, 0.534, 0.0463], ["Al", 0.7198, 0.6935, 0.4305], ["Si", 0.8946, 0.2658, 0.775], ["N", 0.7002, 0.6115, 0.8554], ["N", 0.2063, 0.8893, 0.4387], ["O", 0.8868, 0.6561, 0.7148], ["O", 0.1311, 0.4764, 0.7738], ["N", 0.793, 0.8711, 0.6399], ["O", 0.1309, 0.192, 0.3224], ["Si", 0.33, 0.99, 0.427], ["O", 0.5226, 0.0937, 0.1914], ["O", 0.6025, 0.6939, 0.5159], ["Si", 0.827, 0.0898, 0.1203], ["Si", 0.7722, 0.684, 0.9701], ["O", 0.0829, 0.6116, 0.6094], ["N", 0.7847, 0.2304, 0.8525], ["N", 0.3195, 0.2235, 0.1652], ["Si", 0.8093, 0.507, 0.3048], ["Si", 0.1186, 0.4834, 0.6355], ["N", 0.4402, 0.5051, 0.901], ["Si", 0.8013, 0.5466, 0.7563], ["Si", 0.8824, 0.8713, 0.5307], ["N", 0.5702, 0.9426, 0.0034], ["N", 0.2251, 0.6609, 0.967], ["N", 0.5317, 0.5491, 0.2235], ["O", 0.6976, 0.7175, 0.2817], ["Si", 0.6231, 0.0391, 0.1142], ["N", 0.4062, 0.8776, 0.3717], ["Si", 0.2185, 0.9431, 0.0498], ["N", 0.5108, 0.3124, 0.3016], ["Si", 0.3064, 0.7739, 0.4203], ["Si", 0.5379, 0.6076, 0.8447], ["N", 0.2282, 0.2486, 0.6601], ["Si", 0.0038, 0.2483, 0.3021], ["Si", 0.0602, 0.5245, 0.2747], ["O", 0.7848, 0.3458, 0.5248], ["O", 0.4275, 0.358, 0.7289], ["Si", 0.5663, 0.0017, 0.8659], ["N", 0.845, 0.8078, 0.931], ["Si", 0.2048, 0.7546, 0.852], ["Al", 0.7921, 0.8618, 0.7965], ["O", 0.1259, 0.048, 0.575], ["Si", 0.6014, 0.6759, 0.1842], ["N", 0.2182, 0.0848, 0.7823], ["Si", 0.9419, 0.6637, 0.1507], ["O", 0.074, 0.7514, 0.7944], ["N", 0.0951, 0.6298, 0.1576], ["N", 0.9042, 0.8004, 0.1654], ["O", 0.5665, 0.9747, 0.5886], ["Si", 0.2275, 0.1329, 0.2449], ["O", 0.0179, 0.4108, 0.5619], ["N", 0.0449, 0.2746, 0.8218], ["Si", 0.9398, 0.8696, 0.0384], ["N", 0.3525, 0.4751, 0.3626], ["N", 0.9409, 0.1841, 0.1759], ["O", 0.8715, 0.6088, 0.0382], ["N", 0.7328, 0.4168, 0.2258], ["Si", 0.6669, 0.2216, 0.9272], ["N", 0.0119, 0.8156, 0.5762], ["N", 0.322, 0.5362, 0.1093], ["N", 0.303, 0.2843, 0.9074], ["Al", 0.7918, 0.8519, 0.2569], ["N", 0.3429, 0.102, 0.3357], ["N", 0.119, 0.2094, 0.0405], ["Si", 0.4354, 0.3594, 0.871], ["O", 0.5614, 0.136, 0.8817], ["Si", 0.5928, 0.4189, 0.2432], ["N", 0.2799, 0.8397, 0.1379], ["N", 0.49, 0.6248, 0.7005], ["Si", 0.2693, 0.2, 0.0262], ["O", 0.4033, 0.8294, 0.6221], ["N", 0.2517, 0.8794, 0.9045], ["Si", 0.385, 0.8127, 0.2371], ["Si", 0.2388, 0.1043, 0.6395], ["N", 0.4716, 0.7082, 0.9357], ["O", 0.8129, 0.8156, 0.416], ["N", 0.6826, 0.9691, 0.788], ["N", 0.2518, 0.4599, 0.5798]]}, "run_times": ["r²SCAN and HSE06 on the channel's crystal in our DFT code (4 atoms): 11 s on 16 vCPUs (Intel Xeon).", "melt, quench and vibrations of the glass with PET-MAD, 6 runs (127 atoms): 2,326 to 2,972 s each on 4 vCPUs (AMD EPYC).", "r²SCAN relaxation of the glass in our DFT code, 6 runs (127 atoms): 97 to 188 s each on 16 vCPUs (AMD EPYC, Intel Xeon).", "levels of the glass in our DFT code, once with HSE06 and twice with dielectric-dependent PBE0, 6 runs (127 atoms): 137 to 743 s each on 16 vCPUs (AMD EPYC, Intel Xeon).", "melt and quench of the insulator on the channel with PET-MAD, 10 runs (314 atoms): 1,447 to 2,770 s each on 16 vCPUs (AMD EPYC).", "r²SCAN relaxation of the stack in our DFT code, 10 runs (404 atoms): 305 to 1,534 s each on 16 vCPUs (AMD EPYC, Intel Xeon)."]}